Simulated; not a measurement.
{"material": "amorphous Nb₀.₈Sn₀.₂O₂.₄ on GaN", "family": "amorphous insulators on GaN and silicon carbide", "design": {"channel": "GaN", "host": "Nb", "guest": "Sn", "share": 0.2, "nitrogen": 0}, "what": "one cell of amorphous Nb₀.₈Sn₀.₂O₂.₄", "formula": "Nb24Sn6O72", "method": "Quenched from the melt with the learned potential PET-MAD, which also gave the vibrations, and relaxed with its cell in r²SCAN (our DFT code). The gap with vibrations is from one snapshot, so its difference from the gap at rest is noisy. A gap is at Γ. It passes over one filled level for every 20 anions, and up to as many empty ones that are spread over fewer than ten atoms. Our DFT code is version 0.2.0, and VASP is version 6.6.1, in our patched build r10. PET-MAD gives forces in two ways, as the gradient of its energy and by a quicker direct prediction, which needn't agree with it. This cell was quenched with the gradient, and the glasses in the method's own check against measurements with the direct forces. The optical permittivity is from r²SCAN in VASP.", "check_against_measurements": {"summary": "Barriers for holes were compared with 18 photoemission values from three groups, mostly of simple oxides on GaN. A change of insulator within one group's values was 0.63 eV off, against 1.03 eV for predicting no change, but among the metal oxides alone it was hardly better than predicting no change. Barriers for electrons failed the same check (1.6 eV off, no better than no change), and oxynitrides, the interface's own dipole and the other properties are unchecked.", "properties": {"barrier for holes": {"bar": "missed, with an error in a change of 0.63 eV, where 0.5 was allowed and predicting no change gives 1.03", "least_change_taken_as_resolved": "0.65 eV"}}, "failed": {"barrier for electrons": "an error in a change of 1.63 eV, against a bar of 0.50 and 1.60 for predicting no change"}}, "known_limit": "Against 12 measured cases on GaN and SiC, ten of this method's conduction edges were within about 0.8 eV, as often high as low. MgO's was about 3 eV too low, and that of an oxide of Al and Ti 1.5 eV too high. So a change in the barrier for electrons between insulators was no better than predicting none.", "caveats": ["By our own rule, a cell is partly crystallised if its cations' strongest Bragg peak is over half a perfect crystal's. Glassy ones have 0.15 to 0.4 of it, and some lie between.", "The hybrid's gaps of these glasses can miss those of real films by about 2 eV either way. Silica's is 9.9 eV against a measured 8.9 (Afanas'ev and Stesmans, 2000), and MgO's barriers on GaN are 2.3 eV for holes and 0.1 for electrons, against a measured 1.2 and 2.8 (Supardan and colleagues, 2019)."], "quench_ps": 14.1, "partly_crystallised": false, "density_g_cm3": 3.984, "optical_permittivity_zz": 3.828, "gap_ev": {"r2scan": 3.519, "hse06": 4.569, "dielectric_dependent_pbe0": 5.438, "dielectric_dependent_pbe0_with_vibrations": 5.068}, "cations": {"Nb": {"anions_around": 5.208, "median_bond_angstrom": 1.919}, "Sn": {"anions_around": 5.0, "median_bond_angstrom": 1.992}}, "largest_force_left_ev_angstrom": 0.029, "structure_from_learned_potential": {"lattice_angstrom": [[12.024, 0.0, 0.0], [0.0, 12.024, 0.0], [0.0, 0.0, 12.024]], "sites_fractional": [["Nb", 0.8753, 0.2631, 0.1616], ["O", 0.6731, 0.7536, 0.8072], ["Nb", 0.0963, 0.7726, 0.5008], ["O", 0.1531, 0.1866, 0.4831], ["Sn", 0.1873, 0.1055, 0.8231], ["O", 0.9781, 0.3293, 0.0513], ["O", 0.8539, 0.4609, 0.6246], ["Nb", 0.5556, 0.6839, 0.4799], ["O", 0.7629, 0.2143, 0.0909], ["O", 0.3775, 0.6903, 0.0929], ["O", 0.0298, 0.7927, 0.3623], ["Nb", 0.4796, 0.5553, 0.1171], ["O", 0.8237, 0.4116, 0.2153], ["O", 0.0542, 0.316, 0.3524], ["O", 0.8005, 0.8496, 0.4281], ["Nb", 0.9923, 0.971, 0.717], ["Sn", 0.6686, 0.9407, 0.3977], ["Nb", 0.9805, 0.1882, 0.415], ["Nb", 0.7963, 0.3611, 0.7451], ["Nb", 0.0481, 0.3638, 0.9188], ["O", 0.3684, 0.0579, 0.621], ["O", 0.35, 0.9279, 0.0595], ["O", 0.4116, 0.67, 0.4091], ["O", 0.9827, 0.1128, 0.1518], ["O", 0.8431, 0.6, 0.3934], ["O", 0.6401, 0.8789, 0.2366], ["O", 0.5216, 0.5101, 0.5195], ["O", 0.3767, 0.5273, 0.2318], ["O", 0.4756, 0.453, 0.9981], ["Nb", 0.4865, 0.9569, 0.1893], ["O", 0.915, 0.4036, 0.8431], ["O", 0.8581, 0.6673, 0.7212], ["Sn", 0.4633, 0.1148, 0.7492], ["Nb", 0.8429, 0.6047, 0.574], ["O", 0.7274, 0.0761, 0.4728], ["O", 0.6115, 0.1212, 0.6633], ["O", 0.6308, 0.6394, 0.3555], ["Nb", 0.6818, 0.7794, 0.1107], ["Nb", 0.2719, 0.8021, 0.1279], ["O", 0.6953, 0.6474, 0.5693], ["Nb", 0.7298, 0.5084, 0.2993], ["O", 0.2172, 0.7057, 0.2483], ["O", 0.3488, 0.4403, 0.811], ["Nb", 0.8292, 0.7542, 0.8486], ["O", 0.0607, 0.0056, 0.8578], ["O", 0.4884, 0.3435, 0.6708], ["O", 0.2682, 0.3781, 0.5472], ["O", 0.6021, 0.4981, 0.1948], ["O", 0.6672, 0.3888, 0.8244], ["Nb", 0.2626, 0.367, 0.7054], ["O", 0.1947, 0.9081, 0.5041], ["O", 0.505, 0.2661, 0.4357], ["O", 0.3349, 0.0394, 0.8532], ["O", 0.7772, 0.6839, 0.1975], ["O", 0.1976, 0.4824, 0.3642], ["Sn", 0.8715, 0.7546, 0.3183], ["O", 0.7058, 0.3089, 0.6032], ["O", 0.8647, 0.2039, 0.3137], ["O", 0.8645, 0.0302, 0.6521], ["Nb", 0.0997, 0.6491, 0.9203], ["Nb", 0.2437, 0.0512, 0.5302], ["O", 0.1306, 0.2329, 0.9123], ["O", 0.5489, 0.0375, 0.3282], ["O", 0.1494, 0.9153, 0.1758], ["O", 0.5349, 0.551, 0.7955], ["O", 0.8212, 0.2144, 0.7543], ["O", 0.3885, 0.8616, 0.2503], ["O", 0.774, 0.8101, 0.9962], ["Nb", 0.7523, 0.1428, 0.6093], ["O", 0.4816, 0.7146, 0.6328], ["Nb", 0.287, 0.6105, 0.3444], ["Nb", 0.2037, 0.3313, 0.4069], ["O", 0.8985, 0.8829, 0.2053], ["Nb", 0.5021, 0.3942, 0.8461], ["O", 0.4315, 0.105, 0.1751], ["Nb", 0.0169, 0.9814, 0.221], ["O", 0.127, 0.0629, 0.666], ["O", 0.3076, 0.279, 0.3113], ["O", 0.1766, 0.7548, 0.0101], ["Sn", 0.4329, 0.1652, 0.3291], ["O", 0.5437, 0.9883, 0.8188], ["O", 0.1231, 0.4949, 0.9617], ["Sn", 0.4429, 0.9222, 0.9241], ["O", 0.1228, 0.3874, 0.7528], ["O", 0.0187, 0.0374, 0.3711], ["O", 0.0404, 0.8513, 0.6392], ["O", 0.1423, 0.6649, 0.7854], ["O", 0.2872, 0.2188, 0.7383], ["O", 0.4856, 0.2417, 0.8594], ["O", 0.6881, 0.4177, 0.4083], ["Nb", 0.53, 0.6999, 0.7732], ["O", 0.9044, 0.2138, 0.5402], ["O", 0.4252, 0.7701, 0.8647], ["Nb", 0.5652, 0.3683, 0.536], ["O", 0.9844, 0.6684, 0.5419], ["O", 0.9448, 0.6748, 0.9301], ["O", 0.3225, 0.0669, 0.3994], ["O", 0.8902, 0.8846, 0.8136], ["O", 0.5595, 0.9012, 0.0526], ["O", 0.5886, 0.6698, 0.0615], ["O", 0.2068, 0.6716, 0.481], ["O", 0.5674, 0.8383, 0.4741]]}, "structure_after_r2scan": {"lattice_angstrom": [[11.756, 0.33, -0.326], [0.33, 11.884, -0.405], [-0.326, -0.405, 12.245]], "sites_fractional": [["Nb", 0.8682, 0.2497, 0.1624], ["O", 0.6736, 0.7575, 0.8032], ["Nb", 0.1075, 0.7644, 0.5076], ["O", 0.1474, 0.1897, 0.4842], ["Sn", 0.1959, 0.1285, 0.8159], ["O", 0.9835, 0.308, 0.073], ["O", 0.8655, 0.4771, 0.6523], ["Nb", 0.5508, 0.6884, 0.4739], ["O", 0.7486, 0.218, 0.0847], ["O", 0.3775, 0.6809, 0.0773], ["O", 0.0362, 0.783, 0.3659], ["Nb", 0.4882, 0.5514, 0.1042], ["O", 0.8312, 0.4038, 0.2227], ["O", 0.0317, 0.3256, 0.3648], ["O", 0.805, 0.8391, 0.4381], ["Nb", 0.0065, 0.9671, 0.7279], ["Sn", 0.6687, 0.935, 0.4034], ["Nb", 0.9779, 0.1857, 0.4169], ["Nb", 0.8091, 0.3719, 0.7565], ["Nb", 0.042, 0.3626, 0.9509], ["O", 0.3683, 0.0648, 0.6301], ["O", 0.3442, 0.9242, 0.0509], ["O", 0.4112, 0.6873, 0.3834], ["O", 0.9577, 0.0852, 0.147], ["O", 0.8507, 0.5914, 0.4006], ["O", 0.6384, 0.8676, 0.2413], ["O", 0.5096, 0.5153, 0.4923], ["O", 0.382, 0.5205, 0.2138], ["O", 0.4867, 0.4564, 0.9817], ["Nb", 0.4819, 0.9527, 0.1875], ["O", 0.8948, 0.4097, 0.8897], ["O", 0.8626, 0.7128, 0.7005], ["Sn", 0.485, 0.1009, 0.7492], ["Nb", 0.8513, 0.6093, 0.5783], ["O", 0.7312, 0.0748, 0.4738], ["O", 0.6279, 0.1149, 0.6694], ["O", 0.6341, 0.6422, 0.3539], ["Nb", 0.7007, 0.7724, 0.1171], ["Nb", 0.2702, 0.8004, 0.1134], ["O", 0.6948, 0.6358, 0.5645], ["Nb", 0.7329, 0.5028, 0.3042], ["O", 0.2179, 0.6976, 0.2237], ["O", 0.3375, 0.4429, 0.8059], ["Nb", 0.8321, 0.7749, 0.8445], ["O", 0.0833, 0.0225, 0.8592], ["O", 0.5017, 0.3738, 0.6584], ["O", 0.2027, 0.4103, 0.5662], ["O", 0.6128, 0.4926, 0.1886], ["O", 0.6709, 0.3987, 0.8166], ["Nb", 0.2069, 0.4019, 0.7217], ["O", 0.1903, 0.9098, 0.507], ["O", 0.5117, 0.2616, 0.4387], ["O", 0.3503, 0.0619, 0.8553], ["O", 0.7894, 0.6637, 0.201], ["O", 0.1967, 0.4864, 0.3511], ["Sn", 0.8785, 0.7393, 0.3285], ["O", 0.714, 0.3129, 0.6051], ["O", 0.858, 0.197, 0.3116], ["O", 0.8784, 0.0243, 0.6484], ["Nb", 0.1079, 0.6274, 0.9079], ["Nb", 0.2386, 0.0537, 0.5342], ["O", 0.1496, 0.2437, 0.9322], ["O", 0.5449, 0.033, 0.3301], ["O", 0.1348, 0.8982, 0.1632], ["O", 0.5239, 0.5668, 0.7935], ["O", 0.8444, 0.2214, 0.7529], ["O", 0.3829, 0.8572, 0.2363], ["O", 0.783, 0.7965, 0.9981], ["Nb", 0.764, 0.1453, 0.6116], ["O", 0.476, 0.7189, 0.6206], ["Nb", 0.2926, 0.6062, 0.3201], ["Nb", 0.1806, 0.3518, 0.4178], ["O", 0.8786, 0.864, 0.2126], ["Nb", 0.4992, 0.4018, 0.8165], ["O", 0.4136, 0.1009, 0.1853], ["Nb", 0.0009, 0.9621, 0.2205], ["O", 0.1264, 0.0641, 0.6675], ["O", 0.293, 0.2772, 0.339], ["O", 0.1793, 0.7484, 0.9813], ["Sn", 0.4189, 0.159, 0.342], ["O", 0.5565, 0.9728, 0.8242], ["O", 0.1161, 0.4991, 0.9939], ["Sn", 0.4448, 0.9329, 0.9263], ["O", 0.0723, 0.3831, 0.7857], ["O", 0.0214, 0.031, 0.3636], ["O", 0.0693, 0.8391, 0.66], ["O", 0.1597, 0.5846, 0.7765], ["O", 0.2519, 0.2497, 0.727], ["O", 0.4904, 0.2481, 0.8332], ["O", 0.6941, 0.4144, 0.4091], ["Nb", 0.5248, 0.7119, 0.7632], ["O", 0.9076, 0.2089, 0.5416], ["O", 0.4147, 0.7856, 0.8504], ["Nb", 0.5752, 0.3786, 0.523], ["O", 0.9999, 0.66, 0.5412], ["O", 0.9533, 0.6709, 0.8972], ["O", 0.3228, 0.057, 0.4102], ["O", 0.8966, 0.9065, 0.8304], ["O", 0.5639, 0.9103, 0.0549], ["O", 0.597, 0.6711, 0.0691], ["O", 0.2247, 0.6695, 0.4744], ["O", 0.569, 0.8445, 0.4809]]}, "run_times": ["r²SCAN and HSE06 on the channel's crystal in our DFT code (4 atoms): 11 s on 16 vCPUs (Intel Xeon).", "melt and quench of the insulator on the channel with PET-MAD, 10 runs (279 atoms): 1,299 to 2,410 s each on 16 vCPUs (AMD EPYC).", "r²SCAN relaxation of the stack in our DFT code, 10 runs (369 atoms): 455 to 1,884 s each on 16 vCPUs (Intel Xeon).", "melt, quench and vibrations of the glass with PET-MAD, on its energy's gradient, 6 runs (102 atoms): 2,597 to 2,821 s each on 4 vCPUs (AMD EPYC).", "r²SCAN relaxation of the glass in our DFT code, 6 runs (102 atoms): 143 to 684 s each on 16 vCPUs (AMD EPYC).", "levels of the glass in our DFT code, once with HSE06 and twice with dielectric-dependent PBE0, 6 runs (102 atoms): 307 to 449 s each on 16 vCPUs (AMD EPYC, Intel Xeon)."]}